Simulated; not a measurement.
{"material": "amorphous Ni₅₈Zr₃₅Si₇", "nominal_atomic_percent": {"Ni": 58.0, "Si": 7.0, "Zr": 35.0}, "how_its_cells_were_made": "The learned potential PET-MAD-S 1.6 cooled 6 melts of about 100 atoms (starting temperature 2100 to 2400 K) at 23 to 26 K/ps, with its pressure corrected to DFT's, to 45% of their starting temperature, and then to 300 K in a few ps. VASP, in r²SCAN at one k-point, without spin, then relaxed each glass's atoms and volume at 0 K. So fast a quench leaves more disorder than a real glass has, and the composition may really crystallise or unmix.", "cells": 6, "density": {"method": "The volume that VASP's r²SCAN gave after the learned potential's quench.", "known_error": "Against 31 measured amorphous metals it was 3% high on average, and its root-mean-square error in a change was 9%.", "g_per_cm3": 7.67}, "resistivity": {"method": "Calculated by the Kubo–Greenwood formula, in r²SCAN without spin, by our plane-wave PAW DFT code, at 500 eV on a shifted 3×3×3 mesh. The formula's delta function is broadened to a half-width of 0.1 eV at 1/e of its height. The cells' conductivities are averaged over the axes and then over the cells. The structure is VASP's relaxed one, with no thermal motion, so the temperature enters only by the Fermi function. Spin–orbit coupling, localisation beyond the cell, and a real sample's impurities, voids and surfaces are left out.", "known_error": "It narrowly missed our bar on 93 measured amorphous metals with under 40% of Mn, Fe and Co. It was about 10% low on average, and the root-mean-square error of the logarithm was 26% (32% among films), against 53% for one constant. By a split made afterwards, the 71 that are based on transition metals give 21% against 28%, with 83% of clearly different pairs in the right order, where our bar is 85%. All ten that measure over 300 µΩ cm came out at 0.4 to 0.7 of that. Only one of the 93 held nitrogen, and none was a boride or phosphide of an early transition metal.", "numerical_tests": "In tests on other cells, a 4×4×4 mesh moved seven resistivities by −2 to +7%. In PBEsol, 200 atoms moved three glasses' by about 1%, and raised a better conductor's by 19%. Our own sum on VASP's matrix elements agreed within 3% in three cells, in r²SCAN and PBEsol.", "cautions": ["Some of these results are doubtful; see the notes after them."], "at_300_k_microohm_cm": 175.0, "its_standard_error_over_the_cells": 3.0, "by_cell_microohm_cm": {"1": 172.0, "2": 175.0, "3": 171.0, "4": 171.0, "5": 177.0, "6": 187.0}, "at_other_broadenings_microohm_cm": {"0.05 eV": 178.0, "0.2 eV": 173.0, "0.4 eV": 169.0}, "notes_on_the_results": {"cautions": ["In cell 6, the program found no broadening at which the conductivity is level at 300 K.", "Among the checked alloys that were calculated at 100 to 200 µΩ cm, one constant did as well as this method (22%), so a small difference from another such alloy may not be real."]}}, "thermal_conductivity": {"method": "The electrons' part is from the same Kubo–Greenwood sums, in r²SCAN without spin, by our plane-wave PAW DFT code. The vibrations' part is by the harmonic theory of Allen and Feldman, in r²SCAN without spin, by our plane-wave PAW DFT code. That relaxed the atoms of cells 1 and 2 again, and found the force constants by perturbation theory, at 500 eV and Γ with the levels smeared by 0.2 eV. They were interpolated to 4×4×4 wavevectors, and the theory's delta function was given a standard deviation of 0.55 meV. The structure is frozen at every temperature. Anharmonicity and the long free paths of sound waves are left out.", "known_error": "It failed our check on 17 totals from laboratories, with a root-mean-square error of the logarithm of 44%, against 42% for a guess from one resistivity for all. Without one paper's three Fe–Sn films, whose values are indirect, those are 27 and 39%. By a split made afterwards, the seven non-magnetic ones, all bulk glasses of Zr or Pd, give 9 and 15%, but are too few to judge by. The electrons' part has the resistivity's error. In five non-magnetic glasses the vibrations' part was 0.4 to 0.8 of what the measured total leaves after the Wiedemann–Franz law. Only room temperature was compared.", "cautions": ["Some of these results are doubtful; see the notes after them."], "total_at_300_k_w_per_m_k": 4.85, "electrons_part_at_300_k_w_per_m_k": 4.18, "their_lorenz_number_v2_per_k2": 2.45e-08, "vibrations_part_at_300_k_w_per_m_k": 0.67, "total_by_temperature_w_per_m_k": {"100 K": 1.91, "150 K": 2.7, "200 K": 3.43, "250 K": 4.15, "300 K": 4.85, "400 K": 6.26, "500 K": 7.66, "600 K": 9.07}, "notes_on_the_results": {"cautions": ["In cell 1, some interpolated modes away from Γ are imaginary, and are left out."]}}, "thermopower": {"method": "The same Kubo–Greenwood sums, in r²SCAN without spin, by our plane-wave PAW DFT code.", "known_error": "It isn't converged in the mesh or the broadening, and halving or doubling that flipped its sign in about a third of 270 alloys. In three papers' nine glasses, eight of them based on Ca or Ga, its sign was right, and its root-mean-square error was 4 µV/K, against 6 for guessing zero. It didn't follow their changes with composition.", "at_300_k_microvolt_per_k": 4.8, "its_standard_error_over_the_cells": 0.9, "at_other_broadenings_microvolt_per_k": {"0.05 eV": 5.9, "0.2 eV": 2.4}}, "density_of_states": {"method": "Our sums over the same levels, in r²SCAN without spin, by our plane-wave PAW DFT code, each broadened by exp(−x²/s²) with s = 0.15 eV, and counting both spins.", "known_error": "It wasn't checked against measurements. A measured Sommerfeld coefficient is larger than the bare one, by the electrons' coupling to vibrations and spins.", "at_the_fermi_level_per_ev_and_atom": 0.71, "bare_sommerfeld_coefficient_mj_per_k2_and_mole_of_atoms": 1.7, "by_depth_below_the_fermi_level_per_ev_and_atom": {"0.5 eV": 0.88, "1 eV": 1.4, "1.5 eV": 2.09, "2 eV": 2.14, "2.5 eV": 2.21, "3 eV": 1.95, "3.5 eV": 1.42, "4 eV": 0.76, "4.5 eV": 0.49, "5 eV": 0.33, "5.5 eV": 0.25, "6 eV": 0.19, "6.5 eV": 0.13, "7 eV": 0.09, "7.5 eV": 0.0, "8 eV": 0.0}}, "thermodynamics": {"method": "Our harmonic sums over the modes of cells 1 and 2, in r²SCAN without spin, by our plane-wave PAW DFT code, at constant volume and with no part for electrons or spins.", "known_error": "They weren't checked against measurements. They leave out anharmonicity, expansion, the glass transition and the configurational entropy.", "heat_capacity_j_per_g_k": {"100 K": 0.226, "150 K": 0.287, "200 K": 0.317, "250 K": 0.333, "300 K": 0.343, "400 K": 0.353, "500 K": 0.358, "600 K": 0.36}, "vibrational_entropy_at_300_k_j_per_k_and_mole_of_atoms": 33.0, "zero_point_energy_mev_per_atom": 32.3}, "run_times": ["r²SCAN ground state and Kubo–Greenwood sums in our DFT code, 6 runs (100 atoms): 245 to 268 s each on 16 vCPUs (AMD EPYC).", "r²SCAN relaxation, perturbation theory and Allen–Feldman sums in our DFT code, 2 runs (100 atoms): 836 to 885 s each on 16 vCPUs (AMD EPYC)."]}